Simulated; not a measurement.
{"series": "Responses to fields and strains: Fluorite oxides with 1 Sr on cation sites, 1 anion vacancy and 1 uncompensated anion vacancy, in a cell of 32 formula units, stress-free", "what_changes": "the host", "about": "These values are gathered from the members' own records, and the series may have further members that aren't given here. A pair of members is compared in the methods that have both. The methods disagree on it if two put it in opposite orders, each by more than any stated margin, and it's otherwise too close to tell if one is within that margin. Signs are counted likewise. A percentage is null where the mean size is within the margin. Agreement between methods doesn't show that they're right.", "quantities": [{"quantity": "the polar phase's mean static permittivity", "methods_and_checks": ["DFT, for one domain at 0 K, from structures that the learned potential PET-MAD proposed. Each functional has its own relaxations. Against measurements, the static permittivity of stress-free cells in r²SCAN+rVV10 had errors of −31 to +145% (8 values) in HfO2 and its alloys and −11 to +27% (6 values) in ZrO2 and its alloys."], "members": [{"member": "Hf0.5Zr0.5O2", "r²SCAN+rVV10": 24.1, "r²SCAN": 25.1, "PBEsol": 25.6, "LDA": 23.9, "HSE06": 24.5}, {"member": "HfO2", "r²SCAN+rVV10": 21.2, "r²SCAN": 21.9, "PBEsol": 22.6, "LDA": 21.5, "HSE06": 21.1}, {"member": "ZrO2", "r²SCAN+rVV10": 25.5, "r²SCAN": 26.3, "PBEsol": 27.0, "LDA": 25.3, "HSE06": 25.3}], "agreement": {"margin": 0.3, "all methods": {"on_each_member's_sign": {"agree": 3, "disagree": 0}, "on_each_pair's_order": {"agree": 3, "disagree": 0}}, "r²SCAN against r²SCAN+rVV10": {"on_each_member's_sign": {"agree": 3, "disagree": 0}, "on_each_pair's_order": {"agree": 3, "disagree": 0}, "mean_difference": 0.833, "mean_absolute_difference_as_percent_of_the_mean_size": 3.5, "mean_absolute_difference_in_changes_between_members_as_percent_of_their_mean_size": 7.0}, "PBEsol against r²SCAN+rVV10": {"on_each_member's_sign": {"agree": 3, "disagree": 0}, "on_each_pair's_order": {"agree": 3, "disagree": 0}, "mean_difference": 1.47, "mean_absolute_difference_as_percent_of_the_mean_size": 6.2, "mean_absolute_difference_in_changes_between_members_as_percent_of_their_mean_size": 2.3}, "LDA against r²SCAN+rVV10": {"on_each_member's_sign": {"agree": 3, "disagree": 0}, "on_each_pair's_order": {"agree": 3, "disagree": 0}, "mean_difference": -0.0333, "mean_absolute_difference_as_percent_of_the_mean_size": 1.0, "mean_absolute_difference_in_changes_between_members_as_percent_of_their_mean_size": 11.6}, "HSE06 against r²SCAN+rVV10": {"on_each_member's_sign": {"agree": 3, "disagree": 0}, "on_each_pair's_order": {"agree": 3, "disagree": 0}, "mean_difference": 0.0333, "mean_absolute_difference_as_percent_of_the_mean_size": 1.0, "mean_absolute_difference_in_changes_between_members_as_percent_of_their_mean_size": 14.0}}}, {"quantity": "the polar phase's e33, in C/m²", "methods_and_checks": ["DFT, for one domain at 0 K, from structures that the learned potential PET-MAD proposed. Each functional has its own relaxations. Signs are for an axis along the polarisation, as counted from the fluorite structure. This quantity wasn't checked against measurements in HfO2 or ZrO2."], "members": [{"member": "Hf0.5Zr0.5O2", "r²SCAN+rVV10": -1.09, "r²SCAN": -0.9, "PBEsol": -0.99, "LDA": -1.22, "HSE06": -0.78}, {"member": "HfO2", "r²SCAN+rVV10": -1.46, "r²SCAN": -1.32, "PBEsol": -1.39, "LDA": -1.55, "HSE06": -1.3}, {"member": "ZrO2", "r²SCAN+rVV10": -1.71, "r²SCAN": -1.48, "PBEsol": -1.59, "LDA": -1.86, "HSE06": -1.35}], "agreement": {"margin": 0.015, "all methods": {"on_each_member's_sign": {"agree": 3, "disagree": 0}, "on_each_pair's_order": {"agree": 3, "disagree": 0}}, "r²SCAN against r²SCAN+rVV10": {"on_each_member's_sign": {"agree": 3, "disagree": 0}, "on_each_pair's_order": {"agree": 3, "disagree": 0}, "mean_difference": 0.187, "mean_absolute_difference_as_percent_of_the_mean_size": 13.1, "mean_absolute_difference_in_changes_between_members_as_percent_of_their_mean_size": 14.5}, "PBEsol against r²SCAN+rVV10": {"on_each_member's_sign": {"agree": 3, "disagree": 0}, "on_each_pair's_order": {"agree": 3, "disagree": 0}, "mean_difference": 0.0967, "mean_absolute_difference_as_percent_of_the_mean_size": 6.8, "mean_absolute_difference_in_changes_between_members_as_percent_of_their_mean_size": 8.1}, "LDA against r²SCAN+rVV10": {"on_each_member's_sign": {"agree": 3, "disagree": 0}, "on_each_pair's_order": {"agree": 3, "disagree": 0}, "mean_difference": -0.123, "mean_absolute_difference_as_percent_of_the_mean_size": 8.7, "mean_absolute_difference_in_changes_between_members_as_percent_of_their_mean_size": 9.7}, "HSE06 against r²SCAN+rVV10": {"on_each_member's_sign": {"agree": 3, "disagree": 0}, "on_each_pair's_order": {"agree": 3, "disagree": 0}, "mean_difference": 0.277, "mean_absolute_difference_as_percent_of_the_mean_size": 19.5, "mean_absolute_difference_in_changes_between_members_as_percent_of_their_mean_size": 32.3}}}, {"quantity": "the polar phase's d33 with its plane clamped, in pm/V", "methods_and_checks": ["DFT, for one domain at 0 K, from structures that the learned potential PET-MAD proposed. Each functional has its own relaxations. Signs are for an axis along the polarisation, as counted from the fluorite structure. This quantity wasn't checked against measurements in HfO2 or ZrO2."], "members": [{"member": "Hf0.5Zr0.5O2", "r²SCAN+rVV10": -2.92, "r²SCAN": -2.42, "PBEsol": -2.78, "LDA": -3.3, "HSE06": -2.01}, {"member": "HfO2", "r²SCAN+rVV10": -3.86, "r²SCAN": -3.45, "PBEsol": -3.83, "LDA": -4.15, "HSE06": -3.36}, {"member": "ZrO2", "r²SCAN+rVV10": -4.88, "r²SCAN": -4.15, "PBEsol": -4.67, "LDA": -5.33, "HSE06": -3.62}], "agreement": {"margin": 0.05, "all methods": {"on_each_member's_sign": {"agree": 3, "disagree": 0}, "on_each_pair's_order": {"agree": 3, "disagree": 0}}, "r²SCAN against r²SCAN+rVV10": {"on_each_member's_sign": {"agree": 3, "disagree": 0}, "on_each_pair's_order": {"agree": 3, "disagree": 0}, "mean_difference": 0.547, "mean_absolute_difference_as_percent_of_the_mean_size": 14.1, "mean_absolute_difference_in_changes_between_members_as_percent_of_their_mean_size": 16.3}, "PBEsol against r²SCAN+rVV10": {"on_each_member's_sign": {"agree": 3, "disagree": 0}, "on_each_pair's_order": {"agree": 3, "disagree": 0}, "mean_difference": 0.127, "mean_absolute_difference_as_percent_of_the_mean_size": 3.3, "mean_absolute_difference_in_changes_between_members_as_percent_of_their_mean_size": 9.2}, "LDA against r²SCAN+rVV10": {"on_each_member's_sign": {"agree": 3, "disagree": 0}, "on_each_pair's_order": {"agree": 3, "disagree": 0}, "mean_difference": -0.373, "mean_absolute_difference_as_percent_of_the_mean_size": 9.6, "mean_absolute_difference_in_changes_between_members_as_percent_of_their_mean_size": 8.2}, "HSE06 against r²SCAN+rVV10": {"on_each_member's_sign": {"agree": 3, "disagree": 0}, "on_each_pair's_order": {"agree": 3, "disagree": 0}, "mean_difference": 0.89, "mean_absolute_difference_as_percent_of_the_mean_size": 22.9, "mean_absolute_difference_in_changes_between_members_as_percent_of_their_mean_size": 38.8}}}, {"quantity": "the tetragonal phase's mean static permittivity", "methods_and_checks": ["DFT, for one domain at 0 K, from structures that the learned potential PET-MAD proposed. Each functional has its own relaxations. Against measurements, the static permittivity of stress-free cells in r²SCAN+rVV10 had errors of −31 to +145% (8 values) in HfO2 and its alloys and −11 to +27% (6 values) in ZrO2 and its alloys."], "members": [{"member": "Hf0.5Zr0.5O2", "note": "In every method the tetragonal cell has distorted with the cell's own period, and only 34 to 52% of the Hf and Zr that could have eight bonds keep them. That can halve its permittivity. The tetragonal phase's ions don't respond linearly to fields of ±1 MV/cm in r²SCAN+rVV10, so its linear values may hold only for much smaller ones.", "r²SCAN+rVV10": 31.9, "r²SCAN": 34.5, "PBEsol": 33.6, "LDA": 32.9, "HSE06": 35.2}, {"member": "HfO2", "note": "In every method the tetragonal cell has distorted with the cell's own period, and only 34% of the Hf and Zr that could have eight bonds keep them. That can halve its permittivity.", "r²SCAN+rVV10": 27.8, "r²SCAN": 29.2, "PBEsol": 29.4, "LDA": 27.5, "HSE06": 28.1}, {"member": "ZrO2", "r²SCAN+rVV10": 50.5, "r²SCAN": 58.6, "PBEsol": 57.2, "LDA": 41.6, "HSE06": 61.5}], "agreement": {"margin": 0.4, "all methods": {"on_each_member's_sign": {"agree": 3, "disagree": 0}, "on_each_pair's_order": {"agree": 3, "disagree": 0}}, "r²SCAN against r²SCAN+rVV10": {"on_each_member's_sign": {"agree": 3, "disagree": 0}, "on_each_pair's_order": {"agree": 3, "disagree": 0}, "mean_difference": 4.03, "mean_absolute_difference_as_percent_of_the_mean_size": 11.0, "mean_absolute_difference_in_changes_between_members_as_percent_of_their_mean_size": 29.5}, "PBEsol against r²SCAN+rVV10": {"on_each_member's_sign": {"agree": 3, "disagree": 0}, "on_each_pair's_order": {"agree": 3, "disagree": 0}, "mean_difference": 3.33, "mean_absolute_difference_as_percent_of_the_mean_size": 9.1, "mean_absolute_difference_in_changes_between_members_as_percent_of_their_mean_size": 22.5}, "LDA against r²SCAN+rVV10": {"on_each_member's_sign": {"agree": 3, "disagree": 0}, "on_each_pair's_order": {"agree": 3, "disagree": 0}, "mean_difference": -2.73, "mean_absolute_difference_as_percent_of_the_mean_size": 9.3, "mean_absolute_difference_in_changes_between_members_as_percent_of_their_mean_size": 43.6}, "HSE06 against r²SCAN+rVV10": {"on_each_member's_sign": {"agree": 3, "disagree": 0}, "on_each_pair's_order": {"agree": 3, "disagree": 0}, "mean_difference": 4.87, "mean_absolute_difference_as_percent_of_the_mean_size": 13.2, "mean_absolute_difference_in_changes_between_members_as_percent_of_their_mean_size": 47.1}}}, {"quantity": "the monoclinic phase's mean static permittivity", "methods_and_checks": ["DFT, for one domain at 0 K, from structures that the learned potential PET-MAD proposed. Each functional has its own relaxations. Against measurements, the static permittivity of stress-free cells in r²SCAN+rVV10 had errors of −31 to +145% (8 values) in HfO2 and its alloys and −11 to +27% (6 values) in ZrO2 and its alloys."], "members": [{"member": "Hf0.5Zr0.5O2", "r²SCAN+rVV10": 18.7, "r²SCAN": 19.1, "PBEsol": 19.7, "LDA": 18.7, "HSE06": 18.4}, {"member": "HfO2", "r²SCAN+rVV10": 17.5, "r²SCAN": 17.9, "PBEsol": 18.5, "LDA": 17.7, "HSE06": 17.2}, {"member": "ZrO2", "r²SCAN+rVV10": 20.0, "r²SCAN": 20.3, "PBEsol": 20.9, "LDA": 19.7, "HSE06": 19.5}], "agreement": {"margin": 0.2, "all methods": {"on_each_member's_sign": {"agree": 3, "disagree": 0}, "on_each_pair's_order": {"agree": 3, "disagree": 0}}, "r²SCAN against r²SCAN+rVV10": {"on_each_member's_sign": {"agree": 3, "disagree": 0}, "on_each_pair's_order": {"agree": 3, "disagree": 0}, "mean_difference": 0.367, "mean_absolute_difference_as_percent_of_the_mean_size": 2.0, "mean_absolute_difference_in_changes_between_members_as_percent_of_their_mean_size": 4.0}, "PBEsol against r²SCAN+rVV10": {"on_each_member's_sign": {"agree": 3, "disagree": 0}, "on_each_pair's_order": {"agree": 3, "disagree": 0}, "mean_difference": 0.967, "mean_absolute_difference_as_percent_of_the_mean_size": 5.2, "mean_absolute_difference_in_changes_between_members_as_percent_of_their_mean_size": 4.0}, "LDA against r²SCAN+rVV10": {"on_each_member's_sign": {"agree": 3, "disagree": 0}, "on_each_pair's_order": {"agree": 3, "disagree": 0}, "mean_difference": -0.0333, "mean_absolute_difference_as_percent_of_the_mean_size": 0.9, "mean_absolute_difference_in_changes_between_members_as_percent_of_their_mean_size": 20.0}, "HSE06 against r²SCAN+rVV10": {"on_each_member's_sign": {"agree": 3, "disagree": 0}, "on_each_pair's_order": {"agree": 3, "disagree": 0}, "mean_difference": -0.367, "mean_absolute_difference_as_percent_of_the_mean_size": 2.0, "mean_absolute_difference_in_changes_between_members_as_percent_of_their_mean_size": 8.0}}}]}